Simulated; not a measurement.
{"formula": "GaTe", "space_group": "P6_3/mmc", "property": "band gap under pressure", "method": {"name": "r²SCAN+rVV10, from cells of slightly less and more volume with the shape and atoms relaxed, at 0 K", "program": "dft", "known_error": "In our tests of r²SCAN on nine mostly stiff crystals without moments, the gap's dE/d ln V was on average 1.0 eV from the measured one and its dE/dP 7 meV per GPa, though a soft crystal's error per GPa can be many times that."}, "notes": ["Its molecules, chains or layers are only weakly bound to one another, so the modulus, and any slope per GPa, is rough.", "The slopes leave out spin–orbit coupling, which can change them.", "The remaining notes are on the crystal's structure and ground state.", "Without spin–orbit coupling, a narrow gap in r²SCAN+rVV10 of a compound of Sb, Te, Hg or Tl can be too wide as well as too narrow."], "caution": "Some of these results are doubtful; see the notes after them.", "structure": {"cell": {"a": 4.068, "c": 16.987}, "sites": [["Ga", "4f", "1/3", "2/3", 0.1786], ["Te", "4f", "1/3", "2/3", 0.6044]], "relaxed_in": "r²SCAN+rVV10", "starting_structure": "a calculated one from the Materials Project"}, "values": {"gap_slope_with_pressure_meV_per_GPa": -230, "gap_slope_with_log_volume_eV": 5.24, "least_direct_gap_slope_with_log_volume_eV": 0.55, "hydrostatic_bulk_modulus_GPa": 22.8}, "measured": ["Measured on GaTe (C2/m): bulk modulus 36.1 GPa (high-pressure diffraction)."], "ground_state": {"method": "r²SCAN+rVV10", "program": "dft", "energy_above_hull_meV_per_atom": 0, "band_gap_eV": 0.5, "band_gap_with_spin_orbit_eV": 0.41, "magnetic_order": "none"}, "notes_on_the_results": {"notes": ["With 2% less and more volume (steps of 0.02 in ln V), and the shape and atoms relaxed, the pressure changes by +0.50 and −0.41 GPa, which is a bulk modulus of 22.8 GPa. Each 1% of volume changes a by 0.17% and c by 0.66%.", "The r²SCAN+rVV10 gap changes by −106 meV when squeezed and by +103 meV when stretched, so dE/d ln V is 5.24 eV and dE/dP is −229.8 meV per GPa.", "The least direct gap changes by −12 meV when squeezed and by +10 meV when stretched, so its dE/d ln V is 0.55 eV and its dE/dP is −24.3 meV per GPa.", "A slope of under 1 eV in the volume is within the method's error, so even its sign is unsure."]}, "run_times": {"this_property": ["r²SCAN+rVV10 relaxation in a fixed cell, 7 runs (8 atoms, 243 k-points): from 5 s (1 step) to 38 s (4 steps) on 16 vCPUs, summing to 1.8 min.", "r²SCAN+rVV10 single point with band energies, 3 runs (8 atoms, 128 k-points, bands at 27 k-points): 8 to 9 s each on 4 vCPUs (AMD EPYC), summing to 25 s.", "Together these used 31 vCPU-minutes."]}}